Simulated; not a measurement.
{"formula": "C8H8Cl2CoN2S2", "space_group": "C2/c", "property": "Bader charges", "method": {"name": "r²SCAN+rVV10, with Bader's analysis of the density", "program": "our DFT code", "known_error": "In our tests on over 100 crystals, our DFT code's and VASP's mean charges of an element differed by 0.01 e in the median, and by about 0.3 e at most, in perchlorates, where our DFT code's match a calculation with all the electrons."}, "notes": ["Sites are numbered by element in the order of the structure's list, and are given only where an element's atoms differ by 0.05 e or more.", "A Bader charge is not an oxidation state: in a salt it's usually smaller, and in an alloy it also counts how the atoms share the space.", "Our own script averages the atoms' charges, and gives any maximum of the density on a bond between two like atoms of a non-metal or metalloid to those atoms.", "The remaining notes are on the crystal's structure and ground state.", "Without a U, the gap in r²SCAN+rVV10 of a compound with moments on an open d shell can be several times too narrow.", "r²SCAN+rVV10 can choose the wrong magnetic order, or give one to a crystal that really has none."], "caution": "The crystal's structure or ground state is in some doubt; see the notes after the results.", "structure": {"cell": {"a": 10.34, "b": 15.389, "c": 7.285, "beta": 102.85}, "sites": [["N", "8f", 0.2458, 0.1592, 0.1316], ["H", "4e", 0, 0.3266, 0.25], ["H", "4e", 0, 0.6482, 0.25], ["H", "8f", 0.1572, 0.1892, 0.0828], ["H", "8f", 0.2004, 0.4063, 0.41], ["H", "8f", 0.1906, 0.3122, 0.7577], ["Co", "4e", 0, 0.8744, 0.25], ["C", "4e", 0, 0.3969, 0.25], ["C", "4e", 0, 0.5778, 0.25], ["C", "8f", 0.1123, 0.4417, 0.3409], ["C", "8f", 0.1142, 0.4674, 0.838], ["C", "8f", 0.2369, 0.4206, 0.9246], ["S", "8f", 0.1487, 0.0284, 0.907], ["Cl", "8f", 0.0762, 0.2123, 0.5499]], "relaxed_in": "r²SCAN+rVV10", "starting_structure": "a measured one from the Crystallography Open Database"}, "values": {"mean_charges_e": {"N": -1.29, "H": 0.29, "Co": 1.03, "C": 0.08, "S": -0.02, "Cl": -0.67}, "charges_of_unlike_sites_e": {"H1": 0.09, "H2": 0.08, "H3": 0.47, "H4": 0.1, "H5": 0.48, "C1": -0.01, "C2": -0.03, "C3": -0.03, "C4": 0.01, "C5": 0.36}, "mean_basin_volumes_Å3": {"N": 17.0, "H": 4.4, "Co": 12.4, "C": 9.7, "S": 25.6, "Cl": 33.7}}, "ground_state": {"method": "r²SCAN+rVV10", "program": "our DFT code", "energy_above_hull_meV_per_atom": 228, "magnetic_order": "ferromagnetic", "kind_of_order_is_decided_in_this_method": false}, "notes_on_the_results": {"notes": ["The remaining notes are on the crystal's structure and ground state.", "Its volume ends 5% smaller than in the measured structure from which it began. The calculation leaves out thermal and zero-point expansion.", "The magnetic order is undecided, since the lowest states are too close to rank with confidence.", "The gap depends on the order: in r²SCAN+rVV10 and on the same k-points, another state, with opposed spins and no net moment, has a gap that is 0.05 eV wider."]}, "run_times": {"this_property": ["Our DFT code, r²SCAN+rVV10 single point with Bader charges (46 atoms, 80 k-points, spin-polarised): 91 s on 16 vCPUs (AMD EPYC)."]}}